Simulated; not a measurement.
{"property": "capture of carriers at a defect's level", "host": "monoclinic HfO₂", "formula": "HfO2", "space_group": "P2_1/c", "defect": "La on a site of Hf next to an interstitial H", "symbol": "La_Hf–H_i", "level": "(-1/-2)", "method": "Every value is calculated by DFT, and not measured, in our plane-wave PAW DFT code. Each is under its method's name: the screened hybrid HSE06; DD-r²SCAN, which is r²SCAN with a share of 1/ε∞ = 0.22 of unscreened exact exchange; the middle-range hybrid HISS; or plain r²SCAN, whose gap is too narrow. The cell has 144 sites, on r²SCAN's lattice, with one mean-value k-point and smooth cutoffs centred on 510 eV (HSE06 and HISS) and 540 eV (DD-r²SCAN and r²SCAN). Each charge's start came from a search of many sites, shapes and spins in r²SCAN and HSE06, on an earlier build. HSE06 relaxed those starts. To find two states that a downhill path joins, one charge's structure is then given the other charge and relaxed. Each method relaxed both states at those spins, and followed each along the line through the minima, with closed shells kept unpolarised. Lower electronic states were searched for at both minima's structures, and not at the other points. The points take a looser SCF tolerance than the default, which moved a test's energy by under 0.2 meV. Where the carrier leaves its orbital on the defect, the difference of the two curves is extended as a straight line. Levels have Kumagai and Oba's correction (Phys. Rev. B 89, 195205), and count from that method's own band edges. The ions beyond the cell are added, as a second vibration that a point charge displaces, to the relaxation energies, Huang–Rhys factors, light, barriers and cross-sections. Cross-sections follow Alkauskas, Yan and Van de Walle (Phys. Rev. B 90, 075202), on each method's anharmonic curves. All take HSE06's electron–phonon coupling with the bands within 26 meV of the edge, uncorrected for the cell's charge, and a point charge's Sommerfeld factor at HSE06's harmonic mean mass. That analysis is by our own code. There is no spin–orbit coupling, dispersion term, vibrational entropy or narrowing of the gap by vibrations.", "lab_check": {"result": "This kind missed most of the marks that were set before it was compared with measurements. Only its levels passed. The figures are HSE06's, mostly for Si, Ge and GaN, and no gate oxide or silicon nitride was checked.", "levels": "Passed in HSE06 and DD-r²SCAN, and missed in the other two. 55 of 57 were found, and missed by 0.13 eV on average (10% of the gap), and by up to 0.67. DD-r²SCAN's missed by 0.13, HISS's by 0.18 and r²SCAN's by 0.28. Differences within a host missed by 0.14 eV, which is 90% of their mean size, though those over 0.2 eV had the right sign in 93% of pairs. The only three in oxides (Ga₂O₃ and ZnO) were all about 0.4 eV too shallow (34 to 71% of their depth). HSE06's gaps of GaN and AlN are 8% too narrow, and the other hybrids' 5 to 16% too wide. Oxides' gaps may be further off.", "relaxation_energies": "Missed. 20 were too large by 0.17 eV on average (53% of the measured mean), as an offset and not a factor, and the other hybrids' were larger still. In GaN about 0.07 eV of that comes from how the measured ones are defined. Changes within a host were good to 28%, and those over 0.1 eV had the right sign in 96% of pairs. Ten phonon energies were 37% too low, largely as they leave out the ions beyond the cell.", "light": "Missed. All 16 energies were too low, by 0.45 eV on average (17%; DD-r²SCAN's missed by 12% and HISS's by 11%) and by up to 1.3 in ZnO, though changes over 0.2 eV within a host all had the right sign. Ten widths in GaN were within 11% on average, but their order was unreliable.", "cross_sections": "Missed badly. 30 of 44 got a value. The 16 that release under three times their relaxation energy were off by a median factor of 10, and by up to 10⁵. The other 14 were off by a median factor of about 6,000, and by up to 10¹⁰ or more, nearly all too low, as were all 7 at attractive centres.", "barriers": "Missed. The cross-sections' own had a value for only 11, which missed by 0.02 eV on average, or as much as their size. Of the 16 classical barriers on the curves, 8 were under 0.1 eV, and the rest were 0.12 to 2.3 eV. So a high barrier or a small cross-section here doesn't show that the real capture is slow."}, "known_error": "A random sample, of 69 levels of 25 defects, was repeated in HSE06 in a cell about twice as large, at one k-point. In gaps over 2 eV the levels moved by 0.3% of the gap on average, the relaxation energies by 1.5% of their mean and the barriers by 5% of theirs. In narrower gaps those were 1.3%, 7% and 27%, the last mostly in a few cases. Cross-sections typically moved under twofold, but at worst by over 10⁵ (in Ge). By the later, fuller set of those repeats, about one in nine distances between the minima, and one in seven Huang–Rhys factors, moved by 10% or more. Searching 26 crossings in all coordinates changed their barriers by about 20% of their mean, and lowered 5 by over 0.1 eV. In a small cell, VASP's HSE06 repeated 172 sums of the two relaxation energies to 0.3% of their mean in the wider gaps, and to 0.5% in the narrower. In one more it ended in another electronic state, and was 55% higher. A barrier that rests on an extended curve is rough. Searching 61 defects again, with three times the random moves, found a lower state at 7 of their 183 stable charges (4%).", "definitions": "Q is the mass-weighted distance along the straight line from the higher charge's minimum (x = 0) to the lower's (x = 1). A charge's relaxation energy is its energy at the other's structure above its own minimum. Its phonon energy is from the cell's curvature along Q about that minimum, and its Huang–Rhys factor counts the phonons in its relaxation. A barrier on the curves is the least classical energy at which the two states meet, with the carrier at its band's edge. Tunnelling or a crossing off the line can make a real activation energy far lower, and a repulsive centre's field adds to it. Marcus's is (released − λ)²/4λ, for the mean relaxation energy λ, where the two are within twofold. A capture is inverted if it releases more than the final charge's relaxation energy. Light's energies are vertical ones, between the level and that band's edge. They're given where they lie in the gap and both charges keep the carrier on the defect, and don't show that it glows. A width is at half height, for a Gaussian. It takes one vibration along the line for all those in the cell, and so is narrower than they would give wherever soft and stiff ones both take part. A cross-section is for direct capture by many phonons alone, into one final structure, and is the coefficient over √(3kT/m), with the density-of-states mass. It leaves out capture through excited or hydrogen-like states, other vibrations, Auger capture and light, so a real one can be far larger. The carrier is taken to be in its band, though many oxides trap holes by themselves. A host's atom between the sites, with an empty site beside it, has sometimes just swung aside by about 1 Å, with its bonds whole. A small v is a vacancy.", "notes_with_values_in_HSE06_unless_they_name_another_method": ["In this host HSE06 traps a hole with no defect, about 0.11 eV from its band's edge. So a defect binds one only by as much as its level is deeper than that.", "Some of these results are doubtful; see the notes after them."], "band_gap_eV": {"HSE06": 5.72, "DD-r²SCAN": 6.58, "HISS": 6.58, "r²SCAN": 4.59}, "level_above_valence_band_eV": {"HSE06": 2.51, "DD-r²SCAN": 3.0, "HISS": 3.12, "r²SCAN": 1.79}, "distance_between_the_minima_u½Å": {"HSE06": 4.99, "DD-r²SCAN": 4.91, "HISS": 4.91, "r²SCAN": 5.03}, "longest_move_of_an_atom_Å": {"HSE06": 0.59, "DD-r²SCAN": 0.56, "HISS": 0.56, "r²SCAN": 0.59}, "part_of_each_relaxation_energy_from_ions_beyond_the_cell_eV": 0.28, "states": [{"charge": -1, "net_spin_μB": 1, "structure_in_HSE06": "One La lies on a 7-fold site of Hf, with 7 O at 2.25 to 2.43 Å and 1 H at 2.57 Å. One H lies between the sites, with 4 O at 1.93 to 2.26 Å and 1 Hf at 2.16 Å. Those two atoms are 2.57 Å apart.", "relaxation_energy_eV": {"HSE06": 1.57, "DD-r²SCAN": 1.67, "HISS": 1.81, "r²SCAN": 1.35}, "phonon_energy_meV": {"HSE06": 23, "DD-r²SCAN": 24, "HISS": 25, "r²SCAN": 22}, "Huang_Rhys_factor": {"HSE06": 59.0, "DD-r²SCAN": 61.0, "HISS": 64.0, "r²SCAN": 53.0}}, {"charge": -2, "net_spin_μB": 0, "structure_in_HSE06": "One La lies on a 7-fold site of Hf, with 7 O at 2.24 to 2.49 Å and 1 H at 2.58 Å. One H lies between the sites, with 2 Hf at 2.05 to 2.10 Å and 4 O at 2.25 to 2.30 Å. Those two atoms are 2.58 Å apart.", "relaxation_energy_eV": {"HSE06": 2.07, "DD-r²SCAN": 2.12, "HISS": 2.19, "r²SCAN": 1.98}, "phonon_energy_meV": {"HSE06": 29, "DD-r²SCAN": 30, "HISS": 31, "r²SCAN": 28}, "Huang_Rhys_factor": {"HSE06": 64.0, "DD-r²SCAN": 65.0, "HISS": 66.0, "r²SCAN": 63.0}}], "electron_capture": {"reaction": "La_Hf–H_i(-1) + e⁻ → La_Hf–H_i(-2)", "centre": "repulsive", "energy_released_eV": {"HSE06": 3.21, "DD-r²SCAN": 3.58, "HISS": 3.46, "r²SCAN": 2.8}, "Marcus's_barrier_eV": {"HSE06": 0.27, "DD-r²SCAN": 0.37, "HISS": 0.27, "r²SCAN": 0.19}, "emitted_light_eV": {"HSE06": 1.14, "DD-r²SCAN": 1.46, "HISS": 1.27, "r²SCAN": 0.82}, "its_width_at_0_K_eV": {"HSE06": 0.56, "DD-r²SCAN": 0.57, "HISS": 0.58, "r²SCAN": 0.55}, "absorbed_light_that_frees_the_carrier_eV": {"HSE06": 4.78, "DD-r²SCAN": 5.25, "HISS": 5.27, "r²SCAN": 4.15}, "doubts_on_the_cross_section": "With the coupling at La_Hf–H_i(-1) instead, HSE06 gives 7.2e-21 cm².", "direct_multiphonon_cross_section_at_300_K_cm²": {"HSE06": 4e-19, "DD-r²SCAN": 1.1e-20, "HISS": 1.3e-19, "r²SCAN": 6.4e-18}, "its_range_among_the_hybrids_in_decades": 1.6, "in_HSE06": {"coupling_eV_per_u½Å": 0.019, "coupling_taken_at": "La_Hf–H_i(-2)", "Sommerfeld_factor_at_300_K": 0.009, "coefficient_at_300_K_cm³_per_s": 3.7e-12, "cross_section_cm²": {"150 K": 1.6e-20, "450 K": 2.7e-18}, "its_activation_energy_near_300_K_eV": 0.13}}, "hole_capture": {"reaction": "La_Hf–H_i(-2) + h⁺ → La_Hf–H_i(-1)", "centre": "attractive", "energy_released_eV": {"HSE06": 2.51, "DD-r²SCAN": 3.0, "HISS": 3.12, "r²SCAN": 1.79}, "barrier_rests_on_an_extended_curve_in": "DD-r²SCAN, HISS and r²SCAN", "barrier_on_the_curves_eV": {"HISS": "0.3 to 0.6, by where the extension begins", "r²SCAN": 0.07}, "Marcus's_barrier_eV": {"HSE06": 0.07, "DD-r²SCAN": 0.16, "HISS": 0.16, "r²SCAN": 0.0}, "emitted_light_eV": {"HSE06": 0.94, "DD-r²SCAN": 1.33, "HISS": 1.3, "r²SCAN": 0.44}, "its_width_at_0_K_eV": {"HSE06": 0.48, "DD-r²SCAN": 0.5, "HISS": 0.52}, "absorbed_light_that_frees_the_carrier_eV": {"HSE06": 4.58, "DD-r²SCAN": 5.12, "HISS": 5.31, "r²SCAN": 3.76}, "doubts_on_the_cross_section": "With the coupling at La_Hf–H_i(-2) instead, HSE06 gives 1.6e-17 cm². An attractive centre often captures much faster through its hydrogen-like states. A value over 1.4e-14 cm² passes what s-wave scattering allows at 300 K, so it only shows that the capture is very fast.", "direct_multiphonon_cross_section_at_300_K_cm²": {"HSE06": 5.3e-16, "DD-r²SCAN": 2.8e-18, "r²SCAN": 8.1e-14}, "its_range_among_the_hybrids_in_decades": 2.3, "in_HSE06": {"coupling_eV_per_u½Å": 0.012, "coupling_taken_at": "La_Hf–H_i(-1)", "Sommerfeld_factor_at_300_K": 30.0, "coefficient_at_300_K_cm³_per_s": 3.5e-09, "cross_section_cm²": {"150 K": 4e-16, "450 K": 9.4e-16}, "its_activation_energy_near_300_K_eV": 0.03}}, "agreement_between_methods": {"the_level_lies": {"in the gap's lower half": "HSE06, DD-r²SCAN, HISS and r²SCAN"}, "the_lower_barrier_on_the_curves_is": {"the electron's": "HSE06 and DD-r²SCAN", "neither, within 0.05 eV or both too high": "r²SCAN"}, "the_electron's_capture_is": {"inverted": "HSE06, DD-r²SCAN, HISS and r²SCAN"}, "the_hole's_capture_is": {"inverted": "HSE06, DD-r²SCAN, HISS and r²SCAN"}, "range_of_λ_among_the_hybrids_as_percent_of_its_mean": 10}, "atoms_in_HSE06": {"orbital_that_takes_the_carrier": "By Löwdin's projections at x = 0.4 and one k-point, which can make like atoms differ, it has 43% on H1 (mostly s), 12% on Hf1 (mostly d), 12% on O1 (mostly p) and 8% on O3 (mostly p), and 1% on the half of the atoms that is furthest from the defect.", "bonds_and_near_distances_that_change_most_Å_from_-1_to_-2": ["Hf2–H1 2.624 → 2.101", "Hf1–H1 2.159 → 2.052", "O13–Hf2 2.203 → 2.306", "O14–Hf2 2.103 → 2.199", "Hf3–O11 2.232 → 2.139", "O7–La1 2.400 → 2.489"], "columns": "atom | place at x = 0, in Å from the defect's middle | move to x = 1, in Å | moments at x = 0 and 1, in μB | Bader charges likewise", "nearest_atoms": ["La1 | 1.17 0.06 -0.54 | -0.17 -0.05 0.05 | 0.03 0.00 | 2.17 2.16", "H1 | -1.17 -0.06 0.54 | -0.22 -0.33 -0.11 | 0.41 0.00 | -0.05 -0.58", "O1 | -0.69 -1.12 -1.01 | 0.26 -0.41 -0.33 | 0.12 0.00 | -1.32 -1.34", "Hf1 | -2.13 -0.30 2.45 | 0.04 -0.02 -0.10 | 0.11 0.00 | 2.73 2.71", "O2 | -2.85 1.20 1.07 | -0.02 0.03 0.00 | 0.06 0.00 | -1.40 -1.41", "O3 | -0.99 -1.89 1.79 | -0.04 -0.14 0.13 | 0.07 0.00 | -1.36 -1.36", "O4 | -0.01 1.85 0.19 | 0.04 0.07 -0.01 | 0.04 0.00 | -1.34 -1.34", "O5 | 1.95 -1.50 0.99 | -0.02 -0.01 0.01 | 0.00 0.00 | -1.40 -1.40", "O6 | 0.37 0.80 -2.65 | -0.03 0.01 0.04 | 0.00 0.00 | -1.35 -1.35", "O7 | 2.86 1.33 -1.66 | -0.06 -0.04 0.04 | 0.00 0.00 | -1.40 -1.41", "O8 | 2.41 -1.56 -1.84 | 0.00 0.01 0.01 | 0.00 0.00 | -1.39 -1.39", "O9 | 2.39 1.25 1.19 | -0.01 -0.01 0.00 | 0.00 0.00 | -1.40 -1.41", "O10 | -0.41 0.77 2.74 | 0.04 -0.04 -0.06 | 0.02 0.00 | -1.36 -1.37", "O11 | -3.30 -1.36 0.85 | -0.11 -0.03 0.02 | 0.02 0.00 | -1.41 -1.41", "Hf2 | -1.77 -2.53 -0.12 | 0.07 0.13 0.04 | 0.02 0.00 | 2.76 2.70", "O12 | -0.09 -1.82 -3.50 | 0.08 0.10 -0.21 | 0.01 0.00 | -1.36 -1.34", "O13 | -2.83 -4.05 1.07 | 0.00 0.00 0.00 | 0.00 0.00 | -1.41 -1.41", "Hf3 | -4.38 -2.90 2.05 | 0.01 0.01 0.00 | 0.00 0.00 | 2.77 2.76", "O14 | -2.38 -3.95 -1.54 | -0.01 0.04 0.01 | 0.00 0.00 | -1.41 -1.41"]}, "curves_in_HSE06": {"columns": "x | Q in u½Å | the cell's energy in eV above its own minimum, of La_Hf–H_i(-1) | of La_Hf–H_i(-2). Brackets mark a point that the curve leaves out, as one charge's electrons are changing their state there or before it, and a dash one that wasn't obtained.", "points": ["-1.10 | -5.48 | 2.602 | (6.485)", "-0.83 | -4.16 | 1.418 | 5.116", "-0.58 | -2.87 | 0.630 | 3.895", "-0.32 | -1.57 | 0.173 | 2.841", "0.00 | 0.00 | 0.000 | 1.790", "0.20 | 1.00 | 0.058 | 1.225", "0.40 | 2.00 | 0.220 | 0.741", "0.60 | 2.99 | 0.477 | 0.355", "0.80 | 3.99 | 0.829 | 0.095", "1.00 | 4.99 | 1.282 | 0.000", "1.25 | 6.22 | 1.965 | 0.169", "1.46 | 7.28 | (2.603) | 0.623", "1.67 | 8.33 | – | 1.422", "1.88 | 9.40 | – | 2.625"]}, "host_crystal": {"primitive_cell_Å": ["5.1136 0.0000 -0.0068", "0.0000 5.1816 0.0000", "-0.8647 0.0000 5.2237"], "supercell_matrix": [[-1, 2, -1], [1, 2, 1], [2, -1, -1]], "nearest_image_Å": 12.4, "means_over_directions_in_r²SCAN": {"optical_permittivity": 4.55, "static_permittivity": 17.6, "mean_longitudinal_optical_phonon_meV": 83}, "masses_of_one_band_and_valley_in_HSE06": {"electron": {"density_of_states": 1.6, "harmonic_mean": 1.3}, "hole": {"density_of_states": 3.1, "harmonic_mean": 2.7}}}, "notes_on_the_results": {"notes_with_values_in_HSE06_unless_they_name_another_method": ["This La_Hf–H_i(-1) lies 0.30 eV above the lowest that was found at that charge, and so is metastable. The level between the two charges' lowest states is at 2.81 eV from the valence band's edge.", "La_Hf–H_i(-1) is never the lowest charge (a negative U), by at least 1.39 eV: 0 and -2 are equal at 4.20 eV from the valence band's edge.", "In HISS the range of the hole's barrier includes an extension from a point at which two orbitals seem to mix, which tends to be too high."]}, "run_times": ["HSE06 relaxation and search for lower electronic states in our DFT code, 4 runs (145 atoms): 32 to 48 s each on one H100.", "HSE06 in our DFT code: both charges' relaxations, the points of both curves, and the searches for lower electronic states (145 atoms): 313 s on one H100.", "HSE06 relaxation of the perfect supercell, and band edges in the primitive cell, in our DFT code (144 atoms): 19 s on one H200.", "HSE06 electron–phonon couplings with the band edges in our DFT code (145 atoms): 189 s on one H100.", "DD-r²SCAN in our DFT code: both charges' relaxations, the points of both curves, and the searches for lower electronic states (145 atoms): 271 s on one H100.", "DD-r²SCAN relaxation of the perfect supercell, and band edges in the primitive cell, in our DFT code (144 atoms): 17 s on one H200.", "HISS in our DFT code: both charges' relaxations, the points of both curves, and the searches for lower electronic states (145 atoms): 319 s on one H100.", "HISS relaxation of the perfect supercell, and band edges in the primitive cell, in our DFT code (144 atoms): 49 s on one H200.", "r²SCAN in our DFT code: both charges' relaxations, the points of both curves, and the searches for lower electronic states (145 atoms): 809 s on 32 vCPUs (AMD EPYC).", "r²SCAN relaxation of the perfect supercell, and band edges in the primitive cell, in our DFT code (144 atoms): 20 s on 32 vCPUs (AMD EPYC)."]}